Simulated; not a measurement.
{"formula": "KNiPuSe3", "space_group": "P2_1/m", "property": "relaxed structure and formation energy", "method": {"name": "r²SCAN+rVV10", "program": "dft", "known_error": "On compounds of Pa to Cm in our tests, with or without rVV10, it missed over 50 measured formation enthalpies by 0.07 to 0.08 eV per atom and 147 volumes by 2.2% on average."}, "notes": ["A learned potential took the relaxation's first steps, and DFT finished it. No distortion of lower symmetry was looked for, except any that an order of spins or orbitals brings, so the crystal may be unstable against one.", "The values with spin–orbit coupling rest on a further run, with no atom moved and the spins started along c. All the others leave it out. With Pa to Cm we haven't tested the coupling's effect on the formation energy against measurement, and it can differ much between functionals and between programs.", "The hull is built from a list of measured and predicted phases of these elements, in the same method. Most of those were relaxed by a learned potential and then loosely by DFT, which in a few left the potential's cell as it was.", "In our tests the cohesive energies of 22 transition metals missed by 0.4 eV per atom on average, and a compound carries its elements' errors in proportion.", "In our tests the cohesive energies of Th to Cm missed by up to 1 eV per atom.", "The density takes Pu's mass number as 244.", "The states at the Fermi level are averaged over about 0.1 eV.", "A label such as Se1 counts that element's sites, in the structure's order.", "Our list of phases has no other structure of this formula, so none was compared.", "A partly filled 5f shell has several states in r²SCAN, and a calculation can end in one that is up to 0.1 eV per atom above the lowest, with another gap and another ranking of the magnetic orders.", "The moments on plutonium are the spins alone, without the orbital moment, which opposes the spin and is usually as large or larger. The real moments on plutonium, and their order, may be quite different, or they may vanish. With five 5f electrons plutonium's real moment is about 1 μB at most, and with six it is zero, so a larger spin here doesn't mean a larger real moment.", "Plutonium has no stable isotope, so this crystal is radioactive.", "r²SCAN puts the filled 5f levels of plutonium too high and the empty ones too low, which can close a gap.", "Without a U, r²SCAN+rVV10 can turn an insulating sulfide or selenide with moments into a metal, as r²SCAN did GaV₄S₈ in our tests, though most such metals had no gap in HSE06 either.", "r²SCAN+rVV10 can give a metal moments that are too large, or that the real one lacks, and can choose the wrong order."], "caution": "Some of these results are doubtful; see the notes after them.", "values": {"formation_energy_eV_per_atom": -1.282, "energy_above_hull_meV_per_atom": 63, "cohesive_energy_eV_per_atom": 4.22, "band_gap_eV": 0.0, "states_at_fermi_level_per_eV_per_atom": 0.64, "unenhanced_sommerfeld_coefficient_mJ_per_K2_per_mol_of_atoms": 1.51, "density_g_per_cm3": 5.87, "volume_Å3_per_atom": 27.29, "magnetic_order": "antiferromagnetic", "kind_of_order_is_decided_in_this_method": false, "net_moment_μB_per_formula_unit": 0.0, "formation_energy_with_spin_orbit_eV_per_atom": -1.284, "band_gap_with_spin_orbit_eV": 0.0, "states_at_fermi_level_with_spin_orbit_per_eV_per_atom": 0.62, "dimensions_of_bonding": 3, "is_polar": false, "nearest_neighbours_Å": {"Ni–Se": 2.37, "Pu–Se": 2.83, "K–Se": 3.29}, "neighbours": {"K": "7 Se at 3.29 to 3.40 Å", "Ni": "4 Se (1 at 2.37, 1 at 2.41 and 2 at 2.44 Å) and 2 Ni at 2.73 Å [NiSe₄ tetrahedron, angles 105 to 115°]", "Pu": "6 Se at 2.83 to 2.89 Å [PuSe₆ octahedron, angles 87 to 93°]", "Se1": "1 Ni at 2.41 Å, 2 Pu at 2.83 Å and 3 K (2 at 3.33 and 1 at 3.40 Å)", "Se2": "3 Pu (2 at 2.88 and 1 at 2.89 Å) and 2 K at 3.29 Å", "Se3": "3 Ni (1 at 2.37 and 2 at 2.44 Å), 1 Pu at 2.84 Å and 2 K at 3.39 Å"}, "shortest_distances_of_other_pairs_Å": {"Ni–Pu": 3.43, "K–Ni": 3.69}, "lowest_mixture_of_other_formulas": [{"formula": "KPuSe2", "space_group": "R-3m", "share_of_atoms": 0.667, "formation_energy_eV_per_atom": -1.837, "structure_is_from": "Alexandria"}, {"formula": "NiSe", "space_group": "P6_3/mmc", "share_of_atoms": 0.333, "formation_energy_eV_per_atom": -0.36, "structure_is_from": "the Materials Project"}], "energy_above_that_mixture_meV_per_atom": 63}, "structure": {"cell": {"a": 8.966, "b": 4.111, "c": 9.266, "beta": 106.48}, "sites": [["K", "2e", 0.1944, 0.25, 0.234], ["Ni", "2e", 0.0783, 0.25, 0.5853], ["Pu", "2e", 0.6754, 0.25, 0.1578], ["Se", "2e", 0.1109, 0.25, 0.8528], ["Se", "2e", 0.5468, 0.25, 0.8346], ["Se", "2e", 0.8056, 0.25, 0.4756]], "relaxed_in": "r²SCAN+rVV10", "before_relaxation": {"source": "a calculated one from the Alexandria database", "space_group": "P2_1/m", "cell": {"a": 9.112, "b": 4.085, "c": 9.472, "beta": 108.05}, "sites": [["K", "2e", 0.1976, 0.25, 0.2358], ["Ni", "2e", 0.0798, 0.25, 0.5867], ["Pu", "2e", 0.6778, 0.25, 0.1569], ["Se", "2e", 0.114, 0.25, 0.853], ["Se", "2e", 0.5416, 0.25, 0.8391], ["Se", "2e", 0.8094, 0.25, 0.4692]]}}, "notes_on_the_results": {"notes": ["Through its 4 Se, Ni shares edges with 2 Ni and 2 Pu, and corners with 2 Ni (Ni–Se–Ni 115°) and 1 Pu. Through its 6 Se, Pu shares edges with 2 Ni and 4 Pu, and a corner with 1 Ni. That count leaves out K.", "The formation energy is relative to bcc K, ferromagnetic fcc Ni, distorted δ-Pu (not its usual form, antiferromagnetic in r²SCAN+rVV10, unlike the real metal) and trigonal Se.", "The magnetic order is undecided, since the lowest states are too close to rank with confidence."]}, "run_times": {"relaxation_and_ground_state": ["The learned potential PET-OMat, first guess at the structure, which DFT may not use (12 atoms): 6 s on 4 vCPUs (Intel Xeon).", "r²SCAN+rVV10 single point (12 atoms, 36 k-points, spin-polarised): 12 min on 4 vCPUs (Intel Xeon).", "r²SCAN+rVV10 single point, 33 runs (spin-polarised): from 44 s (12 atoms, 144 k-points, light settings) to 14 min (24 atoms, 72 k-points, light settings) on 16 vCPUs, summing to 97 min.", "r²SCAN+rVV10 relaxation, 4 runs (spin-polarised): from 5.6 min (12 atoms, 294 k-points, 7 steps) to 12 min (12 atoms, 120 k-points, 7 steps) on 16 vCPUs, summing to 36 min.", "r²SCAN+rVV10 single point with band energies (24 atoms, 144 k-points, bands at 119 k-points, spin-polarised): 2.9 min on 16 vCPUs (AMD EPYC).", "r²SCAN+rVV10 single point with density of states (24 atoms, 36 k-points, 288-point k-mesh for the density of states, spin-polarised): 4.7 min on 16 vCPUs (Intel Xeon).", "r²SCAN+rVV10+SOC single point with density of states (24 atoms, 36 k-points, 288-point k-mesh for the density of states): 55 min on 16 vCPUs (Intel Xeon).", "Together these used 53 vCPU-hours."]}}